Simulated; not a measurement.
{"formula": "BiMnGaO5", "space_group": "Pbam", "property": "relaxed structure and formation energy", "method": {"name": "r²SCAN+U (U = 1.7 eV on Mn)", "program": "dft", "known_error": "On oxides and halides with a U in our tests, it missed measured formation enthalpies by 0.03 eV per atom and volumes by 1% on average. Its competing phases and elements may have used one too. Put on one zero, their energies agreed within 0.13 meV per atom in nine of ten, but about one magnetic run in fifty ended in another state."}, "notes": ["A learned potential took the relaxation's first steps, and DFT finished it. No distortion of lower symmetry was looked for, except any that an order of spins or orbitals brings, so the crystal may be unstable against one.", "The values with spin–orbit coupling rest on a further run, with no atom moved and the spins started along c. All the others leave it out. In our tests on four compounds of Pb, formation energies lay 0.12 eV per atom below measured enthalpies on average without the coupling, and 0.03 below with it.", "The hull is built from a list of measured and predicted phases of these elements, in the same method. Most of those were relaxed by a learned potential and then loosely by DFT, which in a few left the potential's cell as it was.", "The energies of the metals with a U, and of O₂, F₂ and Cl₂, each have a shift that is fitted to measured formation enthalpies.", "A label such as O1 counts that element's sites, in the structure's order.", "Our list of phases has no other structure of this formula, so none was compared.", "In our tests on oxides, the gap in r²SCAN with a U missed measured ones by 0.5 eV on average, and was about as often too wide as too narrow.", "r²SCAN+U can choose the wrong magnetic order, or give one to a crystal that really has none."], "caution": "Some of these results are doubtful; see the notes after them.", "values": {"formation_energy_eV_per_atom": -1.834, "energy_above_hull_meV_per_atom": 0, "band_gap_eV": 1.38, "gap_is_direct": false, "least_direct_gap_eV": 1.51, "density_g_per_cm3": 7.45, "volume_Å3_per_atom": 11.52, "magnetic_order": "antiferromagnetic", "kind_of_order_is_decided_in_this_method": true, "net_moment_μB_per_formula_unit": 0.0, "formation_energy_with_spin_orbit_eV_per_atom": -1.768, "band_gap_with_spin_orbit_eV": 1.33, "dimensions_of_bonding": 3, "is_polar": false, "nearest_neighbours_Å": {"Ga–O": 1.9, "Mn–O": 1.9, "Bi–O": 2.37}, "neighbours": {"Bi": "8 O at 2.37 to 2.65 Å", "Mn": "6 O (4 at 1.90 and 2 at 1.92 Å) [MnO₆ octahedron, angles 81 to 98°]", "Ga": "5 O (1 at 1.90, 2 at 1.93 and 2 at 1.96 Å) [GaO₅ square pyramid]", "O1": "2 Ga at 1.96 Å (100° apart) and 2 Bi at 2.41 Å", "O2": "2 Mn at 1.92 Å (99° apart) and 2 Bi at 2.39 and 2.42 Å", "O3": "1 Ga at 1.90 Å and 2 Mn at 1.90 Å", "O4": "1 Mn at 1.90 Å, 1 Ga at 1.93 Å (Mn–O–Ga 128°) and 2 Bi at 2.37 and 2.65 Å"}, "shortest_distances_of_other_pairs_Å": {"Mn–Mn": 2.82, "Ga–Ga": 3.01, "Bi–Mn": 3.34, "Mn–Ga": 3.45, "Bi–Ga": 3.46, "Bi–Bi": 3.56}, "lowest_mixture_of_other_formulas": [{"formula": "Bi3Mn3O11", "space_group": "Pn-3", "share_of_atoms": 0.425, "formation_energy_eV_per_atom": -1.637, "structure_is_by_analogy": true}, {"formula": "BiMn2O5", "space_group": "Pbam", "share_of_atoms": 0.2, "formation_energy_eV_per_atom": -1.814, "structure_is_from": "the Materials Project"}, {"formula": "Ga2O3", "space_group": "C2/m", "share_of_atoms": 0.188, "formation_energy_eV_per_atom": -2.176, "structure_is_from": "the Materials Project"}, {"formula": "Bi2Ga4O9", "space_group": "Pbam", "share_of_atoms": 0.188, "formation_energy_eV_per_atom": -1.929, "structure_is_from": "the Materials Project"}], "energy_above_that_mixture_meV_per_atom": -6}, "structure": {"cell": {"a": 7.479, "b": 8.577, "c": 5.746}, "sites": [["Bi", "4g", 0.1451, 0.3355, 0], ["Mn", "4e", 0, 0, 0.2549], ["Ga", "4h", 0.1121, 0.6455, 0.5], ["O", "4f", 0, 0.5, 0.2824], ["O", "4g", 0.1547, 0.0531, 0], ["O", "4h", 0.1491, 0.0712, 0.5], ["O", "8i", 0.1079, 0.7988, 0.2531]], "relaxed_in": "r²SCAN+U (U = 1.7 eV on Mn)", "before_relaxation": {"source": "a guess, made by putting other elements into another crystal's structure, and relaxing or resizing it with learned potentials", "space_group": "Pbam", "cell": {"a": 7.467, "b": 8.568, "c": 5.733}, "sites": [["Bi", "4g", 0.1438, 0.3352, 0], ["Mn", "4e", 0, 0, 0.2551], ["Ga", "4h", 0.1121, 0.6458, 0.5], ["O", "4f", 0, 0.5, 0.2805], ["O", "4g", 0.1548, 0.0533, 0], ["O", "4h", 0.1494, 0.0711, 0.5], ["O", "8i", 0.1065, 0.7988, 0.2519]]}}, "notes_on_the_results": {"notes": ["Through its 8 O, Bi shares edges with 3 Bi, 4 Mn and 2 Ga, and corners with 2 Bi and 4 Ga. Through its 6 O, Mn shares edges with 4 Bi and 2 Mn, and corners with 4 Ga. Through its 5 O, Ga shares edges with 2 Bi and 1 Ga, and corners with 4 Bi and 4 Mn.", "The formation energy is relative to rhombohedral Bi, Mn's fitted energy, α-Ga and O₂'s fitted energy.", "The relaxed crystal is itself among the listed phases, one built by analogy with a form of YMnGaO₅.", "In rougher runs, whose k-points may differ, another magnetic order lies only 2.5 meV per Mn above the one that is given, and has a gap in r²SCAN+U that is about 0.3 eV narrower.", "Occupations of the d shells' natural orbitals, out of 1 for each spin, with U = 1.7 eV on Mn: Mn, majority 0.99 × 3, 0.50, 0.47 and minority 0.32 × 2, 0.15, 0.14, 0.09.", "The band gap is indirect, from a point near k = (0.1, 0.29, 0.5) to Γ. The least direct gap lies at a point near k = (0.28, 0.29, 0.47). Here k is in the reciprocal axes of the conventional cell."]}, "run_times": {"relaxation_and_ground_state": ["The learned potential PET-OMat, first guess at the structure, which DFT may not use (32 atoms): 9 s on 4 vCPUs (AMD EPYC).", "r²SCAN+U single point, 2 runs (32 atoms): 28 s (48 k-points, light settings) and 34 s (24 k-points, spin-polarised) on 4 vCPUs (AMD EPYC).", "r²SCAN+U single point, 23 runs (spin-polarised): from 13 s (32 atoms, 48 k-points, light settings) to 65 s (64 atoms, 24 k-points, light settings) on 16 vCPUs (AMD EPYC), summing to 11 min.", "r²SCAN+U relaxation, 2 runs (spin-polarised): 35 s (32 atoms, 48 k-points, 7 steps) and 40 s (64 atoms, 18 k-points, 5 steps) on 16 vCPUs (AMD EPYC).", "r²SCAN+U single point with band energies, 4 runs (32 atoms, spin-polarised): from 17 s (24 k-points, bands at 18 k-points) to 64 s (128 k-points, bands at 66 k-points) on 16 vCPUs (AMD EPYC), summing to 2.9 min.", "r²SCAN+U+SOC single point with band energies (32 atoms, 24 k-points, bands at 18 k-points): 4.5 min on 16 vCPUs (AMD EPYC).", "Together these used 5.3 vCPU-hours."]}}